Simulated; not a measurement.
{"material": "CoZn₁₃ on InAlAs₂(001)", "family": "metallic compounds on III–V and II–VI semiconductors", "design": {"semiconductor": "InAlAs2", "face": "(001)", "contact": "CoZn13"}, "name": "CoZn₁₃ on InAlAs₂(001)", "semiconductor": "InAlAs2", "semiconductor_face": "(001)", "contact": "CoZn13", "contact_structure": "relaxed from COD 2310277", "contact_space_group": "C2/m", "spin": "none, so any magnetic order is left out", "terminating_element": null, "segregated_element": null, "method": "Periodic cells of alternating semiconductor and contact, each with two interfaces and its own orientation of the contact, which takes the strain. The learned potential PET-MAD chose each cell's endings and arrangement. Our DFT code then relaxed all but the semiconductor's middle in r²SCAN (PAW, 480 eV). A barrier joins r²SCAN's Fermi level to the bulk's HSE06 band edges through the electrostatic potential in that middle, with spin–orbit coupling in the valence edge. It and the interface energy are means of the cell's two interfaces. The interface energy is against the bulk semiconductor and the strained contact, whose strain energy is the learned potential's, at the chemical potentials given, which are in the middle of any range that is left free, and against the pure element for any added atoms. That with no reservoir has each cell at the potentials that favour it least, of those that the two crystals allow with the difference between the two mixed elements held as given. A relaxation has settled once its forces are under 0.12 eV/Å and the next step promises under 0.03 eV, or once they are under 0.35 eV/Å and two steps have gained under 0.03 eV.", "check_against_measurements": {"summary": "This method failed its comparison with measurements on such contacts. Against 47 published barriers of cleanly laid contacts on III–V crystals, nearly all pure metals and two on an antimony-covered face, it was 0.30 eV off (root mean square), and 0.19 eV too low on average. The difference between two contacts on one crystal was 0.22 eV off, which is worse than the 0.17 eV of predicting none, though the difference between two semiconductors under one metal did beat that. These compounds, the ordered alloys and interface energies are unchecked. So these values are this method's, and aren't known to be a real contact's.", "properties": {}}, "notes": ["arsenic's chemical potential is against its layers as r²SCAN relaxed them, which lie much further apart than in grey arsenic", "every interface is clean and at 0 K; the search lets the outer 3 to 4 Å of each crystal mix, which for a reactive metal can take up most or all of the contact, as that may be only 11 Å thick", "the search is short and can miss the lowest arrangement, and the barriers have no image lowering or band bending", "the k-mesh is shifted to leave out the zone's centre, so states at a band's very edge aren't sampled; a negative barrier means that the Fermi level lies in the band, and its size is rough", "VASP supplied the band edges' small steps from the k-mesh to the true extrema, and the spin–orbit shift", "the two mixed elements' chemical potentials differ as the energies of formation of InAs and AlAs do, or as nearly as the contact allows", "InAlAs₂ is an ordered crystal, which stands for the alloy with equal parts"], "caution": "Some of these results are doubtful; see the notes after them.", "electron_barrier_eV": 0.55, "hole_barrier_eV": 0.81, "hse06_band_gap_eV": 1.36, "interface_energy_J_per_m2": 0.64, "interface_energy_with_no_reservoir_J_per_m2": 0.85, "values_are": "means over the cells", "cells_without_a_result": 0, "barrier_standard_error_eV": 0.1, "barrier_standard_error_is": "from the 0.14 eV by which such a contact's cells usually scatter", "chemical_potentials_against_the_elements_eV": {"In": -0.37, "Al": -0.85, "As": -0.37, "Co": -0.35, "Zn": -0.03}, "cells": [{"contact_face": "(111)", "contact_strains_percent": [2.3, -5.2], "area_angstrom2": 103.6, "formula": "Al24As54Co6In24Zn85", "electron_barrier_eV": 0.52, "hole_barrier_eV": 0.84, "interface_energy_J_per_m2": 0.62, "rough_electron_barriers_at_the_semiconductors_upper_and_lower_faces_from_the_field_in_its_middle_eV": [0.65, 0.39], "k_mesh": [4, 2, 1], "largest_force_eV_per_angstrom": 0.048, "relaxation_settled": true, "thickest_mixed_layer_angstrom": 0.0, "contact_atoms": 91, "contact_atoms_over_3.6_angstrom_from_the_semiconductors": 65, "structure_from_the_learned_potential": {"lattice_angstrom": [[-8.311, 0.0, 0.0], [-4.156, -12.467, 0.0], [4.086, 4.311, 38.177]], "species": ["Zn", "Zn", "Zn", "Zn", "Co", "Zn", "Co", "Zn", "Zn", "Zn", "Zn", "Zn", "Zn", "Zn", "Zn", "Zn", "Zn", "Zn", "Zn", "Zn", "Zn", "Zn", "Zn", "Zn", "Zn", "Zn", "Zn", "Zn", "Zn", "As", "As", "As", "As", "As", "As", "In", "In", "In", "In", "In", "In", "As", "As", "As", "As", "As", "As", "Al", "Al", "Al", "Al", "Al", "Al", "As", "As", "As", "As", "As", "As", "In", "In", "In", "In", "In", "In", "As", "As", "As", "As", "As", "As", "Al", "Al", "Al", "Al", "Al", "Al", "As", "As", "As", "As", "As", "As", "In", "In", "In", "In", "In", "In", "As", "As", "As", "As", "As", "As", "Al", "Al", "Al", "Al", "Al", "Al", "As", "As", "As", "As", "As", "As", "In", "In", "In", "In", "In", "In", "As", "As", "As", "As", "As", "As", "Al", "Al", "Al", "Al", "Al", "Al", "As", "As", "As", "As", "As", "As", "Zn", "Zn", "Zn", "Zn", "Zn", "Zn", "Zn", "Zn", "Zn", "Zn", "Zn", "Co", "Zn", "Co", "Zn", "Zn", "Zn", "Zn", "Zn", "Zn", "Zn", "Zn", "Zn", "Zn", "Zn", "Zn", "Zn", "Zn", "Zn", "Zn", "Zn", "Zn", "Zn", "Zn", "Zn", "Zn", "Zn", "Zn", "Zn", "Zn", "Co", "Co", "Zn", "Zn", "Zn", "Zn", "Zn", "Zn", "Zn", "Zn", "Zn", "Zn", "Zn", "Zn", "Zn", "Zn", "Zn", "Zn", "Zn", "Zn", "Zn", "Zn"], "cartesian_positions_angstrom": [[-5.914, -10.586, -16.61], [-1.709, -0.932, -16.478], [-6.026, -3.227, -16.279], [-8.069, -4.5, -16.078], [-10.12, -5.729, -16.104], [-3.838, -9.345, -15.928], [-7.969, -11.964, -16.114], [-3.844, -4.285, -15.821], [-5.929, -8.065, -15.517], [-10.057, -10.599, -15.802], [-5.958, -0.682, -15.759], [-8.101, -7.005, -15.636], [-3.844, -6.722, -15.235], [-8.025, -1.883, -15.137], [-7.85, -9.648, -15.029], [-1.748, -3.235, -15.055], [-3.951, -11.728, -15.075], [-5.957, -5.374, -14.61], [-3.735, -1.645, -14.75], [-10.151, -8.187, -14.598], [-6.297, -11.879, -14.309], [-9.967, -5.611, -13.805], [-8.773, -11.835, -13.651], [-6.016, -1.895, -13.5], [-4.287, -8.303, -13.294], [-8.26, -3.444, -13.125], [-3.936, -3.572, -13.171], [-8.325, -8.501, -12.862], [-4.388, -12.285, -12.707], [-6.133, -4.227, -12.112], [-6.205, -8.344, -11.824], [-10.534, -8.28, -11.84], [-10.452, -12.342, -11.868], [-1.976, -4.204, -11.804], [-6.644, -12.421, -11.805], [-6.205, -6.241, -10.261], [-6.155, -2.085, -10.296], [-6.239, -10.383, -10.177], [-2.057, -2.012, -10.234], [-10.388, -10.323, -10.146], [-10.395, -6.258, -10.139], [-8.256, -2.07, -8.685], [-4.133, -2.099, -8.628], [-8.27, -6.225, -8.629], [-4.18, -6.215, -8.594], [-4.17, -10.394, -8.583], [-8.306, -10.366, -8.572], [-8.307, -8.29, -7.232], [-8.304, -4.141, -7.281], [-4.171, -8.306, -7.241], [-4.155, -4.151, -7.233], [-4.155, -0.002, -7.257], [0.017, -0.013, -7.256], [-10.396, -8.303, -5.91], [-2.063, -4.151, -5.92], [-6.236, -8.309, -5.896], [-6.241, -4.15, -5.913], [-10.381, -12.474, -5.91], [-6.226, -12.477, -5.921], [-10.389, -10.389, -4.298], [-2.078, -6.233, -4.298], [-6.233, -10.389, -4.298], [-6.233, -6.233, -4.298], [-6.233, -2.078, -4.298], [-2.078, -2.078, -4.298], [-8.311, -10.389, -2.695], [-8.311, -6.233, -2.695], [-4.156, -10.389, -2.695], [-4.156, -6.233, -2.695], [-4.156, -2.078, -2.695], [-8.311, -2.078, -2.695], [-8.311, -8.311, -1.348], [-8.311, -4.156, -1.348], [-4.156, -8.311, -1.348], [-4.156, -4.156, -1.348], [-4.156, 0.0, -1.348], [0.0, 0.0, -1.348], [-10.389, -8.311, 0.0], [-2.078, -4.156, 0.0], [-6.233, -8.311, 0.0], [-6.233, -4.156, 0.0], [-10.389, -12.467, 0.0], [-6.233, -12.467, 0.0], [-10.389, -10.389, 1.603], [-2.078, -6.233, 1.603], [-6.233, -10.389, 1.603], [-6.233, -6.233, 1.603], [-6.233, -2.078, 1.603], [-2.078, -2.078, 1.603], [-8.311, -10.389, 3.206], [-8.311, -6.233, 3.206], [-4.156, -10.389, 3.206], [-4.156, -6.233, 3.206], [-4.156, -2.078, 3.206], [-8.311, -2.078, 3.206], [-8.311, -8.311, 4.554], [-8.311, -4.156, 4.554], [-4.156, -8.311, 4.554], [-4.156, -4.156, 4.554], [-4.156, 0.0, 4.554], [0.0, 0.0, 4.554], [-10.389, -8.321, 5.897], [-2.078, -4.146, 5.906], [-6.235, -8.335, 5.904], [-6.234, -4.186, 5.901], [-10.391, -12.459, 5.904], [-6.232, -12.454, 5.914], [-6.233, -2.094, 7.468], [-10.388, -6.237, 7.487], [-2.082, -2.065, 7.512], [-6.239, -6.268, 7.512], [-10.402, -10.383, 7.52], [-6.237, -10.387, 7.546], [-4.142, -6.293, 9.098], [-4.179, -2.071, 9.096], [-8.288, -2.1, 9.101], [-8.326, -6.257, 9.117], [-8.333, -10.355, 9.143], [-4.149, -10.386, 9.162], [-4.186, -4.195, 10.376], [-8.289, -4.177, 10.437], [-8.392, -12.447, 10.45], [-8.258, -0.035, 10.454], [-8.323, -8.29, 10.529], [-4.15, -8.314, 10.542], [-2.077, -0.104, 11.732], [-2.09, -4.204, 11.765], [-6.212, -4.143, 11.816], [-6.243, -8.244, 11.863], [-10.417, -12.469, 11.922], [-10.386, -8.321, 12.006], [-3.056, -2.167, 12.712], [-6.392, -10.445, 12.832], [-5.682, -2.088, 13.082], [-2.212, -6.154, 13.195], [-6.064, -6.197, 13.263], [-10.383, -10.467, 13.3], [-4.431, -4.395, 13.947], [-1.947, -0.683, 14.341], [-8.151, -6.995, 14.302], [-8.141, -9.608, 14.502], [-1.886, -3.428, 14.576], [-10.228, -8.256, 14.587], [-12.22, -11.935, 14.894], [-4.036, -2.152, 14.951], [-8.0, -4.532, 14.768], [-4.111, -6.798, 14.904], [-4.049, -9.342, 14.786], [-6.023, -0.73, 15.265], [-6.018, -10.661, 15.289], [-6.062, -3.363, 15.712], [-8.008, -12.184, 15.731], [-8.28, -1.975, 15.717], [-10.08, -5.955, 15.794], [-6.19, -8.068, 15.84], [-10.122, -10.505, 15.959], [-3.671, -4.161, 16.369], [-2.394, -1.836, 16.677], [-8.707, -8.111, 16.536], [-5.296, -12.052, 17.241], [-7.255, -5.745, 16.915], [-4.854, -1.847, 17.386], [-2.93, -8.203, 16.956], [-7.403, -10.273, 17.359], [-9.406, -4.076, 17.405], [-7.171, -0.617, 17.837], [-5.039, -6.753, 17.698], [-5.106, -9.362, 17.942], [-7.207, -3.175, 18.143], [-9.23, -11.812, 18.174], [-2.958, -5.596, 18.289], [-0.892, -1.787, 18.523], [-7.11, -7.951, 18.378], [-11.321, -10.475, 18.456], [-5.047, -4.205, 18.6], [-2.927, -0.309, 18.956], [-9.109, -6.572, 18.637], [-9.188, -9.256, 18.932], [-2.93, -3.032, 19.088], [-4.755, -12.012, 19.712], [-6.924, -5.645, 19.563], [-4.926, -1.594, 19.941], [-2.928, -7.817, 19.657], [-6.859, -10.11, 19.856], [-9.019, -3.967, 20.07], [-7.608, -1.705, 20.33], [-5.467, -7.788, 20.138], [-10.311, -11.783, 20.566], [-4.15, -5.543, 20.597], [-1.87, -1.627, 20.971], [-8.02, -7.806, 20.681], [-4.096, -9.914, 20.855], [-6.069, -3.719, 21.01]]}, "structure_relaxed_in_r2scan": {"lattice_angstrom": [[-8.311, 0.0, 0.0], [-4.156, -12.467, 0.0], [4.072, 4.337, 38.186]], "species": ["Zn", "Zn", "Zn", "Zn", "Co", "Zn", "Co", "Zn", "Zn", "Zn", "Zn", "Zn", "Zn", "Zn", "Zn", "Zn", "Zn", "Zn", "Zn", "Zn", "Zn", "Zn", "Zn", "Zn", "Zn", "Zn", "Zn", "Zn", "Zn", "As", "As", "As", "As", "As", "As", "In", "In", "In", "In", "In", "In", "As", "As", "As", "As", "As", "As", "Al", "Al", "Al", "Al", "Al", "Al", "As", "As", "As", "As", "As", "As", "In", "In", "In", "In", "In", "In", "As", "As", "As", "As", "As", "As", "Al", "Al", "Al", "Al", "Al", "Al", "As", "As", "As", "As", "As", "As", "In", "In", "In", "In", "In", "In", "As", "As", "As", "As", "As", "As", "Al", "Al", "Al", "Al", "Al", "Al", "As", "As", "As", "As", "As", "As", "In", "In", "In", "In", "In", "In", "As", "As", "As", "As", "As", "As", "Al", "Al", "Al", "Al", "Al", "Al", "As", "As", "As", "As", "As", "As", "Zn", "Zn", "Zn", "Zn", "Zn", "Zn", "Zn", "Zn", "Zn", "Zn", "Zn", "Co", "Zn", "Co", "Zn", "Zn", "Zn", "Zn", "Zn", "Zn", "Zn", "Zn", "Zn", "Zn", "Zn", "Zn", "Zn", "Zn", "Zn", "Zn", "Zn", "Zn", "Zn", "Zn", "Zn", "Zn", "Zn", "Zn", "Zn", "Zn", "Co", "Co", "Zn", "Zn", "Zn", "Zn", "Zn", "Zn", "Zn", "Zn", "Zn", "Zn", "Zn", "Zn", "Zn", "Zn", "Zn", "Zn", "Zn", "Zn", "Zn", "Zn"], "cartesian_positions_angstrom": [[-5.908, -10.612, -16.548], [-1.723, -0.963, -16.483], [-6.028, -3.238, -16.309], [-8.051, -4.515, -16.045], [-10.114, -5.751, -16.11], [-3.831, -9.344, -15.948], [-7.968, -11.964, -16.09], [-3.843, -4.285, -15.848], [-5.922, -8.058, -15.597], [-10.039, -10.592, -15.839], [-5.951, -0.682, -15.765], [-8.094, -7.006, -15.598], [-3.846, -6.706, -15.251], [-8.014, -1.887, -15.158], [-7.832, -9.655, -15.025], [-1.732, -3.243, -15.068], [-3.931, -11.726, -15.061], [-5.952, -5.374, -14.666], [-3.748, -1.686, -14.759], [-10.159, -8.185, -14.624], [-6.289, -11.948, -14.293], [-9.987, -5.61, -13.823], [-8.763, -11.875, -13.648], [-6.004, -1.914, -13.522], [-4.304, -8.271, -13.31], [-8.266, -3.463, -13.131], [-4.007, -3.678, -13.23], [-8.344, -8.52, -12.876], [-4.362, -12.326, -12.711], [-6.163, -4.124, -12.002], [-6.217, -8.336, -11.84], [-10.55, -8.293, -11.852], [-10.436, -12.348, -11.854], [-2.021, -4.192, -11.83], [-6.625, -12.437, -11.784], [-6.211, -6.234, -10.279], [-6.153, -2.047, -10.247], [-6.23, -10.378, -10.201], [-2.06, -2.028, -10.231], [-10.389, -10.329, -10.153], [-10.402, -6.245, -10.178], [-8.269, -2.063, -8.656], [-4.121, -2.092, -8.591], [-8.281, -6.225, -8.636], [-4.179, -6.212, -8.599], [-4.17, -10.387, -8.578], [-8.299, -10.361, -8.578], [-8.307, -8.288, -7.245], [-8.306, -4.144, -7.284], [-4.168, -8.299, -7.249], [-4.155, -4.154, -7.233], [-4.148, 0.007, -7.256], [0.01, -0.006, -7.255], [-10.394, -8.301, -5.905], [-2.064, -4.154, -5.907], [-6.236, -8.307, -5.892], [-6.242, -4.154, -5.904], [-10.381, -12.471, -5.903], [-6.226, -12.468, -5.904], [-10.389, -10.389, -4.298], [-2.078, -6.233, -4.298], [-6.233, -10.389, -4.298], [-6.233, -6.233, -4.298], [-6.233, -2.078, -4.298], [-2.078, -2.078, -4.298], [-8.311, -10.389, -2.695], [-8.311, -6.233, -2.695], [-4.156, -10.389, -2.695], [-4.156, -6.233, -2.695], [-4.156, -2.078, -2.695], [-8.311, -2.078, -2.695], [-8.311, -8.311, -1.348], [-8.311, -4.156, -1.348], [-4.156, -8.311, -1.348], [-4.156, -4.156, -1.348], [-4.156, 0.0, -1.348], [0.0, 0.0, -1.348], [-10.389, -8.311, 0.0], [-2.078, -4.156, 0.0], [-6.233, -8.311, 0.0], [-6.233, -4.156, 0.0], [-10.389, -12.467, 0.0], [-6.233, -12.467, 0.0], [-10.389, -10.389, 1.603], [-2.078, -6.233, 1.603], [-6.233, -10.389, 1.603], [-6.233, -6.233, 1.603], [-6.233, -2.078, 1.603], [-2.078, -2.078, 1.603], [-8.311, -10.389, 3.206], [-8.311, -6.233, 3.206], [-4.156, -10.389, 3.206], [-4.156, -6.233, 3.206], [-4.156, -2.078, 3.206], [-8.311, -2.078, 3.206], [-8.311, -8.311, 4.554], [-8.311, -4.156, 4.554], [-4.156, -8.311, 4.554], [-4.156, -4.156, 4.554], [-4.156, 0.0, 4.554], [0.0, 0.0, 4.554], [-10.389, -8.319, 5.895], [-2.079, -4.139, 5.904], [-6.235, -8.331, 5.901], [-6.234, -4.182, 5.901], [-10.391, -12.462, 5.904], [-6.232, -12.456, 5.915], [-6.236, -2.095, 7.482], [-10.382, -6.231, 7.483], [-2.082, -2.065, 7.528], [-6.241, -6.266, 7.515], [-10.401, -10.384, 7.521], [-6.23, -10.386, 7.547], [-4.139, -6.291, 9.081], [-4.183, -2.068, 9.104], [-8.292, -2.105, 9.109], [-8.328, -6.248, 9.109], [-8.329, -10.353, 9.129], [-4.146, -10.392, 9.152], [-4.192, -4.204, 10.38], [-8.292, -4.181, 10.463], [-8.395, -12.432, 10.465], [-8.269, -0.037, 10.472], [-8.318, -8.286, 10.521], [-4.135, -8.316, 10.531], [-2.087, -0.068, 11.738], [-2.102, -4.208, 11.772], [-6.208, -4.148, 11.827], [-6.228, -8.227, 11.82], [-10.425, -12.457, 11.924], [-10.376, -8.316, 11.973], [-3.024, -2.16, 12.739], [-6.393, -10.394, 12.839], [-5.669, -2.076, 13.082], [-2.191, -6.17, 13.2], [-6.074, -6.224, 13.279], [-10.396, -10.444, 13.298], [-4.432, -4.402, 13.954], [-1.955, -0.672, 14.377], [-8.161, -7.009, 14.31], [-8.155, -9.644, 14.537], [-1.882, -3.444, 14.633], [-10.23, -8.271, 14.557], [-12.215, -11.946, 14.912], [-4.045, -2.175, 14.956], [-7.995, -4.556, 14.755], [-4.08, -6.811, 14.905], [-4.052, -9.354, 14.805], [-6.022, -0.763, 15.279], [-6.03, -10.671, 15.265], [-6.074, -3.381, 15.726], [-8.023, -12.194, 15.734], [-8.287, -1.998, 15.684], [-10.069, -5.97, 15.807], [-6.183, -8.094, 15.816], [-10.147, -10.543, 15.96], [-3.696, -4.195, 16.363], [-2.418, -1.819, 16.675], [-8.701, -8.116, 16.54], [-5.322, -12.041, 17.224], [-7.243, -5.748, 16.894], [-4.865, -1.84, 17.416], [-2.923, -8.198, 16.955], [-7.424, -10.267, 17.35], [-9.415, -4.065, 17.363], [-7.173, -0.597, 17.792], [-5.042, -6.754, 17.688], [-5.105, -9.371, 17.927], [-7.203, -3.177, 18.142], [-9.227, -11.812, 18.183], [-2.96, -5.61, 18.297], [-0.861, -1.789, 18.449], [-7.104, -7.949, 18.393], [-11.316, -10.461, 18.472], [-5.046, -4.202, 18.59], [-2.914, -0.285, 18.955], [-9.092, -6.542, 18.614], [-9.188, -9.254, 18.952], [-2.912, -3.034, 19.058], [-4.745, -12.015, 19.703], [-6.924, -5.626, 19.567], [-4.848, -1.582, 20.001], [-2.918, -7.818, 19.668], [-6.825, -10.094, 19.841], [-8.973, -3.948, 20.039], [-7.593, -1.681, 20.306], [-5.457, -7.754, 20.134], [-10.313, -11.776, 20.578], [-4.136, -5.51, 20.598], [-1.869, -1.63, 20.904], [-8.039, -7.789, 20.692], [-4.136, -9.896, 20.857], [-6.084, -3.696, 21.0]]}}, {"contact_face": "(111)", "contact_strains_percent": [3.9, -6.6], "area_angstrom2": 103.6, "formula": "Al24As55Co8In24Zn96", "electron_barrier_eV": 0.57, "hole_barrier_eV": 0.79, "interface_energy_J_per_m2": 0.67, "rough_electron_barriers_at_the_semiconductors_upper_and_lower_faces_from_the_field_in_its_middle_eV": [0.7, 0.44], "k_mesh": [4, 2, 1], "largest_force_eV_per_angstrom": 0.031, "relaxation_settled": true, "thickest_mixed_layer_angstrom": 1.4, "contact_atoms": 104, "contact_atoms_over_3.6_angstrom_from_the_semiconductors": 74, "structure_from_the_learned_potential": {"lattice_angstrom": [[-4.156, 8.311, 0.0], [-8.311, -8.311, 0.0], [-0.801, -4.268, 40.081]], "species": ["Zn", "Zn", "Zn", "Zn", "Zn", "Zn", "Zn", "Zn", "Zn", "Zn", "Zn", "Zn", "Zn", "Zn", "Zn", "Zn", "As", "Zn", "Co", "Zn", "Co", "Zn", "Zn", "Zn", "Zn", "Zn", "Zn", "Zn", "As", "As", "As", "As", "As", "As", "In", "In", "In", "In", "In", "In", "As", "As", "As", "As", "As", "As", "Al", "Al", "Al", "Al", "Al", "Al", "As", "As", "As", "As", "As", "As", "In", "In", "In", "In", "In", "In", "As", "As", "As", "As", "As", "As", "Al", "Al", "Al", "Al", "Al", "Al", "As", "As", "As", "As", "As", "As", "In", "In", "In", "In", "In", "In", "As", "As", "As", "As", "As", "As", "Al", "Al", "Al", "Al", "Al", "Al", "As", "As", "As", "As", "As", "As", "In", "In", "In", "In", "In", "In", "As", "As", "As", "As", "As", "As", "Al", "Al", "Al", "Al", "Al", "Al", "As", "As", "As", "As", "As", "As", "Zn", "Zn", "Zn", "Zn", "Zn", "Zn", "Zn", "Zn", "Zn", "Zn", "Zn", "Zn", "Zn", "Zn", "Zn", "Co", "Co", "Zn", "Zn", "Zn", "Zn", "Zn", "Zn", "Zn", "Zn", "Zn", "Zn", "Zn", "Zn", "Zn", "Zn", "Zn", "Zn", "Zn", "Zn", "Zn", "Zn", "Zn", "Zn", "Zn", "Zn", "Co", "Co", "Zn", "Zn", "Zn", "Zn", "Zn", "Zn", "Zn", "Zn", "Zn", "Zn", "Zn", "Zn", "Zn", "Zn", "Zn", "Zn", "Zn", "Zn", "Zn", "Zn", "Zn", "Zn", "Zn", "Zn", "Zn", "Zn", "Co", "Co", "Zn", "Zn", "Zn", "Zn", "Zn", "Zn"], "cartesian_positions_angstrom": [[-5.48, -1.474, -16.53], [-3.388, 6.772, -16.456], [-6.283, 3.565, -16.456], [-9.61, -0.245, -16.213], [-8.558, -4.622, -16.175], [-3.363, -0.074, -15.954], [-5.883, 6.127, -15.906], [-7.854, -2.094, -15.664], [-4.05, 4.449, -15.473], [-6.182, -4.182, -15.233], [-0.888, 0.183, -15.201], [-7.376, 0.457, -15.296], [-4.538, 2.009, -15.045], [-8.128, 3.018, -14.924], [-3.946, -2.557, -14.789], [-10.15, -2.871, -14.809], [-7.969, -6.079, -14.19], [-9.789, 1.298, -14.152], [-6.096, 4.286, -14.091], [-6.153, -2.082, -13.652], [-8.126, -3.703, -13.707], [-1.725, -1.697, -13.489], [-4.354, -0.074, -13.482], [-6.433, 1.93, -13.391], [-8.602, -1.145, -13.254], [-3.919, 4.194, -13.001], [-0.233, 0.214, -12.734], [-4.136, -4.074, -12.717], [-10.003, -4.052, -12.12], [-6.505, -0.1, -11.964], [-10.449, -0.031, -11.933], [-6.424, -4.053, -11.898], [-2.487, -0.033, -11.749], [-6.054, 4.173, -11.654], [-1.979, 2.223, -10.364], [-10.376, 2.078, -10.314], [-10.363, -2.136, -10.294], [-6.191, 1.959, -10.146], [-6.281, -2.108, -10.104], [-2.116, -2.001, -10.047], [-8.281, -6.23, -8.665], [-4.044, 2.08, -8.663], [-8.331, 2.083, -8.643], [-4.098, 6.243, -8.621], [-8.379, -2.055, -8.569], [-4.203, -2.08, -8.517], [-8.321, -4.162, -7.266], [-8.326, 0.024, -7.243], [-4.167, -4.178, -7.222], [-4.124, 0.033, -7.235], [-4.149, 4.154, -7.272], [0.026, 0.015, -7.274], [-10.393, -4.164, -5.913], [-10.39, 0.01, -5.899], [-6.253, -4.165, -5.905], [-6.226, 0.017, -5.92], [-6.224, 4.149, -5.918], [-2.045, -0.001, -5.911], [-2.078, 2.078, -4.298], [-10.389, -2.078, -4.298], [-10.389, 2.078, -4.298], [-6.233, -2.078, -4.298], [-6.233, 2.078, -4.298], [-2.078, -2.078, -4.298], [-8.311, -6.233, -2.695], [-8.311, -2.078, -2.695], [-8.311, 2.078, -2.695], [-4.156, -2.078, -2.695], [-4.156, 2.078, -2.695], [-4.156, 6.233, -2.695], [-8.311, -4.156, -1.348], [-8.311, 0.0, -1.348], [-4.156, -4.156, -1.348], [-4.156, 0.0, -1.348], [-4.156, 4.156, -1.348], [0.0, 0.0, -1.348], [-10.389, -4.156, 0.0], [-10.389, 0.0, 0.0], [-6.233, -4.156, 0.0], [-6.233, 0.0, 0.0], [-6.233, 4.156, 0.0], [-2.078, 0.0, 0.0], [-2.078, 2.078, 1.603], [-10.389, -2.078, 1.603], [-10.389, 2.078, 1.603], [-6.233, -2.078, 1.603], [-6.233, 2.078, 1.603], [-2.078, -2.078, 1.603], [-8.311, -6.233, 3.206], [-8.311, -2.078, 3.206], [-8.311, 2.078, 3.206], [-4.156, -2.078, 3.206], [-4.156, 2.078, 3.206], [-4.156, 6.233, 3.206], [-8.311, -4.156, 4.554], [-8.311, 0.0, 4.554], [-4.156, -4.156, 4.554], [-4.156, 0.0, 4.554], [-4.156, 4.156, 4.554], [0.0, 0.0, 4.554], [-10.385, -4.153, 5.905], [-10.384, -0.012, 5.915], [-6.242, -4.161, 5.904], [-6.237, -0.01, 5.902], [-6.234, 4.148, 5.899], [-2.076, -0.003, 5.904], [-6.238, 2.068, 7.498], [-2.068, 2.081, 7.502], [-6.232, 6.225, 7.501], [-6.251, -6.236, 7.506], [-6.253, -2.084, 7.509], [-10.382, -2.09, 7.53], [-4.151, 2.073, 9.086], [-4.166, -2.12, 9.095], [-8.323, 2.084, 9.105], [-4.159, 6.234, 9.118], [-8.313, -6.251, 9.143], [-8.302, -2.102, 9.172], [-4.156, -0.024, 10.387], [-4.148, 4.141, 10.437], [-8.378, 0.024, 10.456], [-8.245, 4.143, 10.485], [-0.049, -0.02, 10.5], [-8.287, -4.198, 10.524], [-6.252, 0.112, 11.711], [-2.079, 4.152, 11.819], [-6.171, 4.169, 11.856], [-2.176, -0.037, 11.855], [-10.442, 0.026, 11.92], [-6.129, -4.34, 11.961], [-6.101, -2.071, 12.644], [-10.803, -2.098, 13.033], [-1.768, 2.119, 13.06], [-6.412, 2.138, 13.133], [-5.951, 6.164, 13.219], [-7.431, -6.75, 13.493], [-9.114, 2.699, 13.883], [-6.578, -0.484, 14.471], [-2.595, 0.175, 14.588], [-4.325, 7.554, 14.669], [-9.02, 0.189, 14.752], [-5.953, -3.19, 14.917], [-3.864, 5.043, 14.96], [-9.622, -4.178, 14.967], [-4.163, -1.591, 15.198], [-9.09, -6.603, 15.194], [-7.292, 1.79, 15.264], [-7.705, 4.236, 15.364], [-5.366, 3.255, 15.516], [-10.298, -1.772, 15.583], [-7.314, -5.035, 15.683], [-4.991, 0.797, 15.844], [-3.006, 2.44, 15.83], [-11.244, 0.73, 16.147], [-7.992, -2.399, 16.198], [-6.017, 5.976, 16.241], [-9.235, 2.276, 16.597], [-1.227, 0.192, 17.013], [-7.409, 0.158, 17.004], [-5.737, -1.83, 17.33], [-3.738, 6.442, 17.361], [-9.182, -5.539, 17.428], [-6.947, 2.736, 17.548], [-9.855, -0.472, 17.83], [-3.642, -0.462, 17.713], [-7.185, -3.89, 18.196], [-5.146, 4.431, 18.243], [-3.463, -2.964, 18.25], [-9.668, -2.993, 18.184], [-6.691, -6.37, 18.48], [-4.505, 1.973, 18.137], [-5.728, 6.849, 18.815], [-7.753, -1.474, 18.778], [-8.929, 3.43, 19.042], [-2.743, 3.454, 19.004], [-12.115, 0.029, 19.315], [-5.816, 0.121, 19.256], [-8.401, 0.945, 19.387], [-2.263, 0.95, 19.351], [-3.642, 5.826, 19.824], [-5.693, -2.492, 19.839], [-8.665, -5.688, 19.986], [-6.556, 2.659, 20.06], [-9.758, -1.18, 20.29], [-3.56, -1.148, 20.27], [-5.992, 5.196, 20.658], [-8.056, -3.17, 20.56], [-6.346, -5.201, 20.96], [-4.263, 3.18, 21.019], [-1.246, -0.606, 21.236], [-7.41, -0.637, 21.143], [-10.443, -3.764, 21.355], [-4.196, -3.784, 21.438], [-7.776, -7.192, 21.995], [-5.609, 1.112, 21.898], [-8.201, 2.05, 22.02], [-1.975, 2.04, 21.891], [-11.413, -1.319, 22.185], [-5.086, -1.4, 22.25], [-6.273, 3.567, 22.461], [-8.358, -4.816, 22.394], [-9.513, 0.138, 22.81], [-3.213, 0.121, 22.722], [-4.321, 5.055, 23.009], [-6.501, -3.303, 22.827], [-9.015, -2.36, 22.841], [-6.887, 5.931, 23.131]]}, "structure_relaxed_in_r2scan": {"lattice_angstrom": [[-4.156, 8.311, 0.0], [-8.311, -8.311, 0.0], [-0.79, -4.283, 40.088]], "species": ["Zn", "Zn", "Zn", "Zn", "Zn", "Zn", "Zn", "Zn", "Zn", "Zn", "Zn", "Zn", "Zn", "Zn", "Zn", "Zn", "As", "Zn", "Co", "Zn", "Co", "Zn", "Zn", "Zn", "Zn", "Zn", "Zn", "Zn", "As", "As", "As", "As", "As", "As", "In", "In", "In", "In", "In", "In", "As", "As", "As", "As", "As", "As", "Al", "Al", "Al", "Al", "Al", "Al", "As", "As", "As", "As", "As", "As", "In", "In", "In", "In", "In", "In", "As", "As", "As", "As", "As", "As", "Al", "Al", "Al", "Al", "Al", "Al", "As", "As", "As", "As", "As", "As", "In", "In", "In", "In", "In", "In", "As", "As", "As", "As", "As", "As", "Al", "Al", "Al", "Al", "Al", "Al", "As", "As", "As", "As", "As", "As", "In", "In", "In", "In", "In", "In", "As", "As", "As", "As", "As", "As", "Al", "Al", "Al", "Al", "Al", "Al", "As", "As", "As", "As", "As", "As", "Zn", "Zn", "Zn", "Zn", "Zn", "Zn", "Zn", "Zn", "Zn", "Zn", "Zn", "Zn", "Zn", "Zn", "Zn", "Co", "Co", "Zn", "Zn", "Zn", "Zn", "Zn", "Zn", "Zn", "Zn", "Zn", "Zn", "Zn", "Zn", "Zn", "Zn", "Zn", "Zn", "Zn", "Zn", "Zn", "Zn", "Zn", "Zn", "Zn", "Zn", "Co", "Co", "Zn", "Zn", "Zn", "Zn", "Zn", "Zn", "Zn", "Zn", "Zn", "Zn", "Zn", "Zn", "Zn", "Zn", "Zn", "Zn", "Zn", "Zn", "Zn", "Zn", "Zn", "Zn", "Zn", "Zn", "Zn", "Zn", "Co", "Co", "Zn", "Zn", "Zn", "Zn", "Zn", "Zn"], "cartesian_positions_angstrom": [[-5.508, -1.48, -16.528], [-3.405, 6.756, -16.475], [-6.301, 3.579, -16.432], [-9.634, -0.245, -16.248], [-8.56, -4.669, -16.14], [-3.381, -0.094, -15.958], [-5.891, 6.134, -15.899], [-7.886, -2.104, -15.665], [-4.068, 4.434, -15.463], [-6.202, -4.15, -15.211], [-0.886, 0.174, -15.213], [-7.405, 0.446, -15.331], [-4.51, 2.0, -15.029], [-8.159, 3.013, -14.932], [-3.949, -2.54, -14.784], [-10.156, -2.938, -14.814], [-7.955, -6.076, -14.152], [-9.813, 1.284, -14.191], [-6.106, 4.264, -14.054], [-6.159, -2.061, -13.65], [-8.136, -3.667, -13.664], [-1.723, -1.692, -13.496], [-4.343, -0.073, -13.434], [-6.478, 1.908, -13.429], [-8.594, -1.102, -13.279], [-3.918, 4.186, -12.994], [-0.261, 0.226, -12.746], [-4.127, -4.044, -12.72], [-10.01, -4.036, -12.103], [-6.48, -0.068, -11.929], [-10.464, -0.028, -11.93], [-6.406, -4.032, -11.892], [-2.496, -0.062, -11.703], [-6.03, 4.148, -11.644], [-1.969, 2.226, -10.379], [-10.366, 2.09, -10.329], [-10.375, -2.13, -10.299], [-6.179, 1.961, -10.118], [-6.256, -2.099, -10.106], [-2.122, -2.042, -10.039], [-8.275, -6.236, -8.664], [-4.026, 2.089, -8.646], [-8.334, 2.085, -8.628], [-4.102, 6.237, -8.604], [-8.371, -2.054, -8.576], [-4.201, -2.087, -8.492], [-8.318, -4.163, -7.277], [-8.327, 0.018, -7.245], [-4.168, -4.183, -7.213], [-4.119, 0.034, -7.232], [-4.147, 4.155, -7.264], [0.024, 0.014, -7.273], [-10.386, -4.161, -5.906], [-10.39, 0.009, -5.893], [-6.256, -4.165, -5.896], [-6.227, 0.017, -5.914], [-6.224, 4.15, -5.906], [-2.044, 0.0, -5.901], [-2.078, 2.078, -4.298], [-10.389, -2.078, -4.298], [-10.389, 2.078, -4.298], [-6.233, -2.078, -4.298], [-6.233, 2.078, -4.298], [-2.078, -2.078, -4.298], [-8.311, -6.233, -2.695], [-8.311, -2.078, -2.695], [-8.311, 2.078, -2.695], [-4.156, -2.078, -2.695], [-4.156, 2.078, -2.695], [-4.156, 6.233, -2.695], [-8.311, -4.156, -1.348], [-8.311, 0.0, -1.348], [-4.156, -4.156, -1.348], [-4.156, 0.0, -1.348], [-4.156, 4.156, -1.348], [0.0, 0.0, -1.348], [-10.389, -4.156, 0.0], [-10.389, 0.0, 0.0], [-6.233, -4.156, 0.0], [-6.233, 0.0, 0.0], [-6.233, 4.156, 0.0], [-2.078, 0.0, 0.0], [-2.078, 2.078, 1.603], [-10.389, -2.078, 1.603], [-10.389, 2.078, 1.603], [-6.233, -2.078, 1.603], [-6.233, 2.078, 1.603], [-2.078, -2.078, 1.603], [-8.311, -6.233, 3.206], [-8.311, -2.078, 3.206], [-8.311, 2.078, 3.206], [-4.156, -2.078, 3.206], [-4.156, 2.078, 3.206], [-4.156, 6.233, 3.206], [-8.311, -4.156, 4.554], [-8.311, 0.0, 4.554], [-4.156, -4.156, 4.554], [-4.156, 0.0, 4.554], [-4.156, 4.156, 4.554], [0.0, 0.0, 4.554], [-10.387, -4.15, 5.902], [-10.384, -0.008, 5.913], [-6.242, -4.162, 5.902], [-6.237, -0.008, 5.897], [-6.234, 4.15, 5.895], [-2.076, -0.0, 5.901], [-6.238, 2.07, 7.5], [-2.067, 2.083, 7.505], [-6.23, 6.226, 7.5], [-6.248, -6.235, 7.517], [-6.256, -2.083, 7.507], [-10.38, -2.087, 7.532], [-4.153, 2.073, 9.083], [-4.169, -2.112, 9.075], [-8.316, 2.089, 9.102], [-4.161, 6.236, 9.104], [-8.317, -6.246, 9.139], [-8.303, -2.095, 9.16], [-4.158, -0.03, 10.391], [-4.148, 4.148, 10.441], [-8.376, 0.024, 10.461], [-8.236, 4.159, 10.478], [-0.047, -0.024, 10.497], [-8.294, -4.185, 10.522], [-6.247, 0.121, 11.718], [-2.08, 4.168, 11.813], [-6.17, 4.193, 11.836], [-2.178, -0.038, 11.842], [-10.443, 0.019, 11.9], [-6.126, -4.347, 11.946], [-6.09, -2.075, 12.615], [-10.786, -2.086, 13.062], [-1.731, 2.124, 13.037], [-6.42, 2.167, 13.129], [-5.876, 6.168, 13.223], [-7.423, -6.759, 13.491], [-9.082, 2.717, 13.878], [-6.569, -0.468, 14.46], [-2.568, 0.164, 14.542], [-4.296, 7.575, 14.666], [-9.016, 0.193, 14.773], [-5.935, -3.203, 14.853], [-3.852, 5.051, 14.962], [-9.638, -4.172, 14.934], [-4.148, -1.595, 15.234], [-9.076, -6.596, 15.185], [-7.283, 1.796, 15.271], [-7.704, 4.248, 15.368], [-5.366, 3.264, 15.491], [-10.288, -1.757, 15.609], [-7.316, -5.012, 15.691], [-4.949, 0.807, 15.79], [-3.005, 2.453, 15.77], [-11.217, 0.739, 16.131], [-7.958, -2.369, 16.158], [-6.003, 5.991, 16.227], [-9.233, 2.301, 16.578], [-1.236, 0.199, 16.997], [-7.385, 0.188, 17.022], [-5.734, -1.822, 17.342], [-3.74, 6.459, 17.341], [-9.181, -5.565, 17.419], [-6.956, 2.749, 17.54], [-9.867, -0.465, 17.873], [-3.653, -0.455, 17.741], [-7.231, -3.901, 18.182], [-5.149, 4.42, 18.243], [-3.459, -2.975, 18.248], [-9.681, -2.981, 18.174], [-6.689, -6.378, 18.46], [-4.509, 1.966, 18.087], [-5.732, 6.84, 18.799], [-7.754, -1.475, 18.759], [-8.934, 3.432, 19.039], [-2.74, 3.44, 19.021], [-12.114, 0.024, 19.337], [-5.806, 0.122, 19.285], [-8.389, 0.945, 19.414], [-2.242, 0.947, 19.342], [-3.637, 5.811, 19.789], [-5.689, -2.506, 19.828], [-8.652, -5.694, 19.981], [-6.545, 2.653, 20.062], [-9.746, -1.212, 20.326], [-3.559, -1.164, 20.278], [-5.99, 5.187, 20.657], [-8.054, -3.193, 20.549], [-6.338, -5.217, 20.956], [-4.263, 3.161, 21.028], [-1.25, -0.624, 21.25], [-7.391, -0.683, 21.149], [-10.456, -3.747, 21.372], [-4.208, -3.792, 21.464], [-7.783, -7.218, 21.99], [-5.643, 1.085, 21.918], [-8.206, 2.039, 22.029], [-1.994, 2.03, 21.86], [-11.419, -1.34, 22.202], [-5.086, -1.406, 22.281], [-6.27, 3.554, 22.454], [-8.368, -4.85, 22.388], [-9.511, 0.132, 22.829], [-3.198, 0.106, 22.745], [-4.332, 5.038, 23.004], [-6.498, -3.328, 22.819], [-8.982, -2.357, 22.816], [-6.899, 5.908, 23.127]]}}], "notes_on_the_results": {"notes": ["in cells 1 and 2 the two interfaces together are rich in the semiconductor's anions, as the search could choose among a face's endings and add atoms; a real contact with fewer to draw on could have another barrier", "the search could add or remove atoms at the chemical potentials given, as if from a reservoir, and the interface energy includes what that gained; had the two crystals been their only source, with pure elements left over or the alloy's proportions shifted, the same cells would give 0.85 J/m², or less if those elements reacted in turn", "along (001) this ordered alloy is a stack of pure planes, and the search tried only three of each face's four endings, so which parent compound's layer meets the contact, and a surplus of up to a plane, may come from that limit or from only a slight preference"]}, "run_times": ["structure search with the learned potential PET-MAD, 2 runs (193 to 207 atoms): 1,259 to 1,650 s each on 16 vCPUs (AMD EPYC).", "r²SCAN relaxation in our DFT code, 2 runs (193 to 207 atoms): 222 to 226 s each on 60 vCPUs (Intel Xeon).", "r²SCAN single point in our DFT code (193 atoms): 744 s on 60 vCPUs (Intel Xeon).", "r²SCAN single point in our DFT code (207 atoms): 173 s on 60 vCPUs (AMD EPYC)."]}